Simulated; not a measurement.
{"film": "organosilicate glass (SiCOH) with one methyl group to three Si", "guest": "Sr", "method": "Plane-wave PAW DFT in our DFT code, at Γ, in fixed periodic cells with one added atom of the guest. Many starts were proposed by a learned potential, and r²SCAN found every structure here, with a cutoff of 330 eV, coarse grids and a held total spin. Energies are single points at those structures, with a free spin and the program's search for lower electronic states, in r²SCAN, r²SCAN+rVV10 and PBEsol at 570 eV, and in HSE06 and DD-PBE0 at 510 eV. (The cutoffs are smooth, and the program's warnings quote their upper ends, 10% higher.) Another method may prefer another site, spin or path than r²SCAN's. DD-PBE0 is PBE0 with 1/ε∞ of exact exchange, here 0.48. A full shell with a wide gap was tested for a magnetic state only in r²SCAN. There is no spin–orbit coupling, and no thermal or zero-point term. A cell's highest filled and lowest empty Kohn–Sham levels are given where they lie at the guest, shifted for its images, which can put them outside the gap.", "cells": "The film is modelled by 5 periodic cells, with no surface, which were chosen from 12 for a low energy and a wide gap. Each was built from chosen groups, with no dangling bond, by Wooten, Winer and Weaire's bond switching on our own rough springs, at a chosen 1.72 g/cm³, so its chemistry is assumed, and a deposited film has more defects. The learned potential PET-MAD-S 1.6 then relaxed each, with or without a brief anneal, and kept whichever of 60 or more local disturbances lowered it, and r²SCAN+rVV10 relaxed it to zero stress. This record uses 3 of them.", "check_against_measurements": "We found no measured energy of solution or charge level to check these against. Ten ions' bonds in silica, two silicate glasses and As₂Se₃ were a mean of 3.7% from those in X-ray absorption, and mostly too long, which missed our mark of 3%. The measured ions have compensating charges nearby, which these lack, and six are in a glass of another composition.", "known_errors": "Cells scatter by a median 0.14 eV, and in 10 trials another seed's first search moved the stablest energy by a mean of 0.15 eV (each about 6% of a typical one), and at worst by 0.65 eV. In cells four times as large, 9 energies at charge +1 moved by a mean of 0.02 eV (about 1%), 16 at +2 by 0.10 eV (2%), and 10 at higher charges by 0.25 eV (5%), and at worst by 0.53 eV. About a tenth of charged sites have a potential that is centred away from the guest, and can be further off. VASP's r²SCAN, at the same structures, differed from 21 energies of solution by a mean of 0.04 eV (1.5%). A search twice as hard found a site over 0.1 eV lower for 16 of 81 charges, and ended that much higher for 3. Real films have rarer and deeper sites, and other defects, than a few small cells do, and their density may differ.", "film_alone": {"atoms_in_a_cell": {"Si": 30, "C": 10, "O": 55, "H": 30}, "density_g_per_cm3": 1.79, "r²SCAN_permittivity_at_Γ_as_a_median_of_three_cells": {"static": 3.27, "optical": 2.07}, "gap_at_Γ_eV": {"r²SCAN": 6.36, "r²SCAN+rVV10": 6.22, "PBEsol": 5.68, "HSE06": 7.25, "DD-PBE0": 10.12}}, "definitions": "An energy of solution is that of moving one atom from its own crystal (fcc Sr, relaxed in each semilocal method on a dense mesh), or from the vacuum, to the lowest site found in a cell. Any electrons go to or from the middle of that method's gap. A real contact sets another Fermi level, and each eV higher adds the charge × 1 eV, so a negative energy needn't mean that the metal dissolves. A charge is the whole cell's, and needn't be the guest's oxidation state. Its images are corrected by Kumagai and Oba's scheme. Charges from 0 to +2 were tried. A learned potential relaxed over 100 starts in a cell, in its voids and its bonds, and at each charge r²SCAN relaxed the lowest few and some others. In cell 3 r²SCAN also started from low sites found there for Ca. The guest replaces no atom, so a slow reaction with the film could end lower. A charge has values only if r²SCAN leaves no loose electron, hole or spin in the film in at least half of the cells, though the film's own bonds may take up or give a pair of electrons. A level under 0 or over the gap lies in a band. Two of the film's atoms count as bonded up to 0.33 Å over their covalent radii's sum, unless both are Si, Ge, B or P and they share two or more N, O or C neighbours. A bond is listed as broken or made only if their distance also changes by over 0.5 Å, and a metal's contacts with metals, Si or Ge aren't listed.", "stablest_charge_at_mid-gap": {"r²SCAN": "+2", "r²SCAN+rVV10": "+2", "PBEsol": "+2", "HSE06": "+2", "DD-PBE0": "+2"}, "its_mean_energy_of_solution_eV": {"from_its_crystal": {"r²SCAN": -1.63, "r²SCAN+rVV10": -1.93, "PBEsol": -1.49}, "from_the_free_atom": {"r²SCAN": -3.46, "r²SCAN+rVV10": -3.91, "PBEsol": -3.3, "HSE06": -3.48, "DD-PBE0": -4.27}}, "mean_charge_levels_over_the_valence_edge_eV": {"r²SCAN": {"+2/0": 3.8}, "r²SCAN+rVV10": {"+2/0": 3.81}, "PBEsol": {"+2/0": 3.4}, "HSE06": {"+2/0": 4.51}, "DD-PBE0": {"+2/0": 6.42}}, "methods_agree_on": {"the_stablest_charge": true, "the_sign_from_its_crystal": true, "the_sign_from_the_free_atom": true}, "by_charge": {"0": {"mean_from_its_crystal_eV": {"r²SCAN": -0.4, "r²SCAN+rVV10": -0.54, "PBEsol": -0.37}, "mean_from_the_free_atom_eV": {"r²SCAN": -2.23, "r²SCAN+rVV10": -2.52, "PBEsol": -2.19, "HSE06": -1.72, "DD-PBE0": -1.57}, "r²SCAN_lowest_sites": {"cell 1": {"from_its_crystal_eV": -0.2, "film's_bonds_changed": {"broken": {"Si–O": 1}}, "neighbours_Å": "O 2.25, O 2.50, O 2.68, H 2.81, O 2.93, O 2.93, O 3.05, O 3.09, O 3.12", "guest's_Bader_charge_e": 1.7, "cell's_moment_μB": 0, "highest_filled_level": {"over_the_film's_valence_edge_eV": 3.66, "share_on_the_guest": 0.0}, "atoms_within_3.6_Å_of_the_guest_xyz": "O 0.86 2.07 0.25; O 1.42 -1.82 -0.98; O 2.10 -0.92 1.38; H -0.42 -2.55 1.11; O -1.65 1.84 -1.58; O -2.43 -0.98 1.31; O -2.04 2.07 0.93; O -0.32 0.34 -3.06; O -1.11 0.64 2.84; O -2.76 -1.20 -1.20; Si 2.13 -2.50 0.53; C 0.48 -3.16 1.23; Si -1.44 2.21 2.44"}, "cell 2": {"from_its_crystal_eV": -0.5, "film's_bonds_changed": {"broken": {"Si–O": 1}}, "neighbours_Å": "O 2.29, O 2.49, O 2.52, O 2.71, O 2.73, O 2.83, O 3.05", "guest's_Bader_charge_e": 1.67, "cell's_moment_μB": 0, "highest_filled_level": {"over_the_film's_valence_edge_eV": 2.92, "share_on_the_guest": 0.0}, "atoms_within_3.6_Å_of_the_guest_xyz": "O 0.05 -1.93 -1.24; O -1.41 1.93 -0.71; O 1.11 2.18 -0.60; O -1.55 -1.44 1.69; O 0.67 -0.61 2.58; O 0.46 0.08 -2.79; O -2.96 0.41 0.61; Si 0.74 -1.54 -2.60; O 3.03 0.49 -1.15; Si -0.34 -1.91 2.70; Si -0.26 3.17 -1.25; Si -2.99 1.71 -0.40; Si -2.86 -0.49 1.94; Si 2.65 2.08 -1.09"}, "cell 3": {"from_its_crystal_eV": -0.49, "film's_bonds_changed": {"broken": {"Si–O": 2}, "made": {"Si–Si": 1}}, "neighbours_Å": "O 2.21, O 2.26, O 2.75, O 2.75, O 2.76, O 2.82", "cell's_moment_μB": 0, "atoms_within_3.6_Å_of_the_guest_xyz": "O -0.80 2.01 0.46; O 2.06 0.56 -0.75; O -1.33 -1.37 -1.98; O -0.83 -2.62 0.13; O -0.46 -1.45 2.30; O -0.91 1.15 -2.41; H -3.11 -0.02 0.94; H 1.56 1.48 2.54; Si -0.34 -2.97 1.64; Si -1.43 -0.21 -3.12; Si -1.11 -2.91 -1.45; Si 2.57 1.82 -1.56"}}}, "+1": {"mean_from_its_crystal_eV": {"r²SCAN": -0.59, "r²SCAN+rVV10": -0.81, "PBEsol": -0.44}, "mean_from_the_free_atom_eV": {"r²SCAN": -2.42, "r²SCAN+rVV10": -2.79, "PBEsol": -2.25, "HSE06": -2.15, "DD-PBE0": -2.4}, "r²SCAN_lowest_sites": {"cell 1": {"from_its_crystal_eV": -0.66, "charge_correction_in_that_eV": 0.47, "film's_bonds_changed": {"broken": {"Si–O": 1}}, "neighbours_Å": "O 2.23, O 2.65, O 2.68, O 2.77, O 2.82, O 2.85, O 2.87", "guest's_Bader_charge_e": 1.69, "cell's_moment_μB": 1.0, "guest's_Hirshfeld_moment_μB": 0.01, "highest_filled_level": {"over_the_film's_valence_edge_eV": 1.33, "share_on_the_guest": 0.0}, "lowest_empty_level": {"over_the_film's_valence_edge_eV": 3.86, "share_on_the_guest": 0.01}, "atoms_within_3.6_Å_of_the_guest_xyz": "O 1.19 1.82 0.47; O -1.37 1.82 -1.36; O 1.80 -1.90 -0.55; O -0.04 0.28 -2.76; O -1.71 1.93 1.14; O -2.08 -1.12 1.59; O -2.41 -1.26 -0.91; O -0.80 0.55 3.10; O 2.57 -1.16 1.83; H 0.01 -2.96 1.60; Si -2.02 2.75 -0.22; Si -0.72 1.79 -2.86; Si 2.34 -2.51 0.92; Si -1.11 2.11 2.66; Si -3.26 -1.40 0.48"}, "cell 2": {"from_its_crystal_eV": -0.53, "charge_correction_in_that_eV": 0.53, "film's_bonds_changed": "none", "neighbours_Å": "O 2.53, O 2.56, O 2.60, O 2.69, O 2.91, O 3.15", "guest's_Bader_charge_e": 1.27, "cell's_moment_μB": 1.0, "guest's_Hirshfeld_moment_μB": 0.44, "atoms_within_3.6_Å_of_the_guest_xyz": "O 2.51 -0.35 -0.03; O -1.79 -1.74 -0.59; O -1.87 -0.62 1.70; O 1.72 2.06 0.08; O 1.31 -2.38 -1.06; O 0.18 -0.43 3.12; Si -2.52 -1.87 0.88; Si 3.08 1.20 -0.19; Si 2.79 -1.89 -0.55; H -1.30 3.18 -0.14; Si -1.45 -0.25 3.26"}, "cell 3": {"from_its_crystal_eV": -0.59, "charge_correction_in_that_eV": 0.49, "film's_bonds_changed": {"broken": {"Si–O": 1}}, "neighbours_Å": "O 2.21, O 2.57, O 2.72, O 2.73, O 2.84, O 3.03", "guest's_Bader_charge_e": 1.69, "cell's_moment_μB": 1.0, "guest's_Hirshfeld_moment_μB": 0.01, "highest_filled_level": {"over_the_film's_valence_edge_eV": 1.25, "share_on_the_guest": 0.0}, "lowest_empty_level": {"over_the_film's_valence_edge_eV": 4.03, "share_on_the_guest": 0.01}, "atoms_within_3.6_Å_of_the_guest_xyz": "O 1.99 0.47 -0.85; O -1.51 1.97 0.67; O 0.40 -1.75 2.04; O -0.86 -1.48 -2.13; O -0.39 -2.82 -0.07; O -0.40 0.96 -2.84; H -2.93 -0.79 0.54; O -0.77 0.25 3.17; H -3.15 0.24 -0.90; C -3.45 0.09 0.15; O 0.66 3.15 1.36; Si 0.45 -3.22 1.28; Si -0.51 -3.04 -1.69; Si -0.79 -0.50 -3.43"}}}, "+2": {"mean_from_its_crystal_eV": {"r²SCAN": -1.63, "r²SCAN+rVV10": -1.93, "PBEsol": -1.49}, "mean_from_the_free_atom_eV": {"r²SCAN": -3.46, "r²SCAN+rVV10": -3.91, "PBEsol": -3.3, "HSE06": -3.48, "DD-PBE0": -4.27}, "r²SCAN_lowest_sites": {"cell 1": {"from_its_crystal_eV": -1.51, "charge_correction_in_that_eV": 1.92, "film's_bonds_changed": "none", "neighbours_Å": "O 2.57, O 2.62, O 2.66, O 2.66, O 2.70, O 2.76, O 2.78, O 2.94, O 3.16", "guest's_Bader_charge_e": 1.71, "cell's_moment_μB": 0, "atoms_within_3.6_Å_of_the_guest_xyz": "O -2.16 1.33 -0.44; O 0.85 -1.27 2.13; O 0.73 -0.70 -2.46; O -1.71 -0.69 -1.92; O 2.57 0.07 0.81; O 0.26 2.37 1.39; O 0.66 2.46 -1.11; O 1.88 -2.26 0.05; Si 2.29 -1.44 1.38; O -1.96 1.33 2.09; Si -2.29 0.87 -2.00; Si 1.21 3.12 0.30; Si -0.68 -1.42 -3.00; Si -0.62 2.00 2.73; O -1.25 1.81 -2.80"}, "cell 2": {"from_its_crystal_eV": -1.83, "charge_correction_in_that_eV": 1.9, "film's_bonds_changed": "none", "neighbours_Å": "O 2.55, O 2.61, O 2.66, O 2.69, O 2.72, O 2.75, O 2.78, O 2.87", "guest's_Bader_charge_e": 1.72, "cell's_moment_μB": 0, "atoms_within_3.6_Å_of_the_guest_xyz": "O 1.15 1.30 1.87; O -1.27 0.62 2.19; O 1.64 1.49 -1.47; O 0.96 -2.20 1.22; O -1.73 0.59 -2.02; O -1.54 -1.80 1.40; O 0.50 -0.49 -2.69; O -0.60 2.63 -0.96; Si 1.92 0.34 -2.64; Si -2.34 -0.64 2.23; Si -0.03 1.29 3.04; Si -0.48 -3.04 1.20; H -0.63 -2.99 -1.28; Si 0.92 2.98 -1.49; Si -0.99 -0.15 -3.31; Si -1.94 2.23 -1.83"}, "cell 3": {"from_its_crystal_eV": -1.56, "charge_correction_in_that_eV": 1.97, "film's_bonds_changed": "none", "neighbours_Å": "O 2.52, O 2.58, O 2.59, O 2.59, O 2.62, H 2.79, O 3.05", "guest's_Bader_charge_e": 1.71, "cell's_moment_μB": 0, "atoms_within_3.6_Å_of_the_guest_xyz": "O -0.93 2.24 0.70; O 1.24 2.19 -0.57; O 0.81 -1.54 1.92; O -0.42 -1.24 -2.24; O 0.05 -2.61 -0.20; H -2.72 -0.38 0.45; H 2.35 -0.53 -1.57; H -2.71 0.69 -1.01; O -0.38 0.44 3.00; H 3.06 -0.13 0.03; C -3.04 0.59 0.04; C 3.04 0.12 -1.04; O -0.04 1.21 -2.99; Si 0.25 3.27 0.22; Si 0.90 -3.03 1.16; Si -0.10 -2.83 -1.83; Si -2.54 2.05 1.06; Si 0.06 -1.09 3.31; Si 2.68 1.91 -1.38"}}}}, "run_times": ["the guest's starting places, by geometry alone, 3 runs: 27 to 32 s each on 4 vCPUs (Intel Xeon).", "relaxations with a learned potential, and not DFT, 18 runs (126 atoms): 5 to 58 s each on one shared H100.", "relaxations at each charge, in r²SCAN at the searches' cutoff, in our DFT code, 3 runs (126 atoms): 2,026 to 2,510 s each on 8 vCPUs (Intel Xeon).", "single points in r²SCAN, then r²SCAN+rVV10, then PBEsol, with the search for lower states, in our DFT code, 12 runs (125 to 126 atoms): 50 to 569 s each on 8 vCPUs (AMD EPYC, AMD EPYC 9755, Intel Xeon).", "single points in HSE06, then DD-PBE0, with the search for lower states, in our DFT code, 3 runs (125 atoms): 14 to 23 s each on one H200.", "relaxations of the film with the guest taken out, in r²SCAN at the searches' cutoff, in our DFT code, 4 runs (125 atoms): 202 to 668 s each on 4 vCPUs (AMD EPYC 9755).", "single points in HSE06, then DD-PBE0, with the search for lower states, in our DFT code, 9 runs (126 atoms): 16 to 34 s each on one H100.", "single points in r²SCAN, with the search for lower states, in our DFT code (125 atoms): 80 s on 8 vCPUs (Intel Xeon).", "relaxations at each charge, in r²SCAN at the searches' cutoff, in our DFT code, 3 runs (126 atoms): 32 to 136 s each on 4 vCPUs (AMD EPYC).", "the free atom in r²SCAN, in our DFT code (1 atoms): 42 s on 8 vCPUs (AMD EPYC).", "the free atom in r²SCAN+rVV10, in our DFT code (1 atoms): 44 s on 8 vCPUs (AMD EPYC).", "the free atom in PBEsol, in our DFT code (1 atoms): 8 s on 8 vCPUs (AMD EPYC).", "the free atom in HSE06, in our DFT code (1 atoms): 36 s on 8 vCPUs (AMD EPYC).", "the free atom in DD-PBE0, in our DFT code (1 atoms): 128 s on 8 vCPUs (Intel Xeon).", "the guest's own crystal, relaxed in r²SCAN, in our DFT code (1 atoms): 41 s on 8 vCPUs (AMD EPYC).", "the guest's own crystal, relaxed in r²SCAN+rVV10, in our DFT code (1 atoms): 44 s on 8 vCPUs (AMD EPYC).", "the guest's own crystal, relaxed in PBEsol, in our DFT code (1 atoms): 12 s on 8 vCPUs (AMD EPYC)."]}